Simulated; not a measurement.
{"formula": "BaMnO3", "space_group": "P6_3/mmc", "property": "an insulator's onset of absorption, refractive index and limiting solar efficiency", "method": {"name": "an absorption spectrum, starting from the crystal as relaxed in r²SCAN+U (U = 1.7 eV on Mn)", "program": "dft", "settings": {"gap": "own", "wavelength": 589, "thickness": 500}, "run_in": "r²SCAN+U", "by_quantity": ["optical gap: r²SCAN+U with independent particles and r²SCAN+U's gap, where absorption reaches 1 per μm", "birefringence: r²SCAN+U with independent particles and r²SCAN+U's gap, at 589 nm; in size", "birefringence: r²SCAN+U with independent particles and r²SCAN+U's gap, at long wavelengths; in size", "electronic permittivity: r²SCAN+U with independent particles and r²SCAN+U's gap; a mean over directions", "refractive index: r²SCAN+U with independent particles and r²SCAN+U's gap, at 589 nm; a mean over directions", "refractive index: r²SCAN+U with independent particles and r²SCAN+U's gap, at long wavelengths; a mean over directions"], "in_general": "Direct transitions are summed as independent particles, usually on r²SCAN's bands, and all are moved by one shift, to the chosen method's least direct gap. Excitons, local fields, phonons and spin–orbit coupling are left out. Abbe numbers are typically a quarter too high, and absorption near the edge is often only half the measured. The DFT code gives the shifted dielectric function and the gap's transitions, from few k-points, since it interpolates by k·p theory. Our own scripts work out the absorption, indices, Kane energy and a film's limiting efficiency under NREL's ASTM G173 spectrum."}, "notes": ["In a magnet one shift for all transitions is crude, and those within an ion's own shell, which colour many such crystals, are missing."], "caution": "Some of these results are doubtful; see the notes after them.", "structure": {"cell": {"a": 5.715, "c": 4.842}, "sites": [["Ba", "2c", "1/3", "2/3", 0.25], ["Mn", "2a", 0, 0, 0], ["O", "6h", 0.8517, 0.7034, 0.25]], "relaxed_in": "r²SCAN+U (U = 1.7 eV on Mn)", "starting_structure": "a calculated one from the Materials Project"}, "values": {"photon_energy_at_which_absorption_reaches_1_per_μm_in_eV": "3.12 (0.37 eV above the gap)", "height_of_the_onset_of_absorption_above_the_band_gap_in_eV": 0.37, "Kane_energy_of_the_transition_across_the_least_direct_gap_in_eV": 0.0, "spread_of_the_onset_of_absorption_between_polarisations_in_eV": null, "absorption_coefficient_at_589_nm_in_per_μm": 0, "limiting_solar_efficiency_of_a_film_500_nm_thick_in_%": 3.4, "refractive_index_at_589_nm": 2.47, "refractive_index_at_589_nm_if_that_lies_below_the_direct_gap": 2.47, "long-wave_refractive_index_by_independent_particles": 2.3, "electronic_permittivity_by_independent_particles": 5.31, "birefringence_at_589_nm": 0.387, "birefringence_at_589_nm_if_that_lies_below_the_direct_gap": 0.387, "long-wave_birefringence_by_independent_particles": 0.286, "Abbe_number": null}, "notes_on_the_results": {"notes": ["Optical spectrum by independent particles, in the DFT code with r²SCAN+U, without excitons, local fields, phonons or spin–orbit coupling. The least direct gap is the same as in r²SCAN+U, 2.75 eV. That is also its band gap.", "The transition across r²SCAN+U's least direct gap is forbidden or nearly so: its Kane energy 2|p|²/m is under 0.01 eV. The first one at that point whose mean Kane energy is 1 eV or more lies 1.97 eV higher.", "Averaged over polarisations, absorption reaches 1 per μm (10⁴ cm⁻¹) at 3.12 eV, which is 0.37 eV above the band gap of 2.75 eV, and 10 per μm at 3.39 eV. At 589 nm (2.10 eV) there is none. Direct absorption that is under 1 per μm, but can still matter in a thick piece, begins at the least direct gap of 2.75 eV.", "Some polarisation reaches 1 per μm at 3.07 eV, and at 3.21 eV all of them do, a spread of 0.14 eV. By axis, it is first reached at 3.18 eV across c and 3.07 eV along c.", "Up to 10 eV, the mean ε₂ has peaks of 7.7 at 3.9 eV, 7.2 at 5.3 eV, 5.5 at 6.2 eV and 3.5 at 8.8 eV.", "With the ions held, the mean permittivity is 5.31 in the static limit, for a long-wave index of 2.30 and a birefringence of 0.286. At 589 nm the mean refractive index is 2.47 (2.33 across c and 2.72 along c), with a birefringence of 0.387. The mean index rises by 0.1546 from 656 to 486 nm, for an Abbe number of 9.5, which doesn't count, since the crystal absorbs at or near those wavelengths.", "Sunlight (AM1.5G) offers 3.6 mA/cm² above the band gap of 2.75 eV, of which a film 500 nm thick on a mirror, with no reflection at its front, absorbs 1.5. With only the radiative loss of a perfect absorber with that gap, the film's efficiency would be 3.4%.", "The order of its spins splits polarisations that the printed crystal makes alike, so its spread of the onsets doesn't count as a result."]}, "run_times": {"this_calculation": ["r²SCAN+U single point with independent-particle optics, 2 runs (20 atoms, 144 k-points, spin-polarised): 83 s (1 k-point for the optics, 72 empty bands) and 13 min (100 empty bands) on 16 vCPUs."]}}